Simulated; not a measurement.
{"formula": "Ca2MgPd3", "space_group": "R-3m", "property": "Bader charges", "method": {"name": "r²SCAN, with Bader's analysis of the density", "program": "our DFT code", "known_error": "In our tests on over 100 crystals, our DFT code's and VASP's mean charges of an element differed by 0.01 e in the median, and by about 0.3 e at most, in perchlorates, where our DFT code's match a calculation with all the electrons."}, "notes": ["A Bader charge is not an oxidation state: in a salt it's usually smaller, and in an alloy it also counts how the atoms share the space.", "Our own script averages the atoms' charges, and gives any maximum of the density on a bond between two like atoms of a non-metal or metalloid to those atoms.", "Electrons between the atoms, as in an electride, count as an atom's unless the density has a maximum there."], "values": {"mean_charges_e": {"Ca": 1.32, "Mg": 1.45, "Pd": -1.36}, "mean_basin_volumes_Å3": {"Ca": 14.2, "Mg": 6.7, "Pd": 27.6}}, "structure": {"cell": {"a": 5.721, "c": 12.486}, "sites": [["Ca", "6c", 0, 0, 0.3728], ["Mg", "3a", 0, 0, 0], ["Pd", "9d", 0.5, 0, 0.5]], "relaxed_in": "r²SCAN", "starting_structure": "a calculated one from the Alexandria database"}, "ground_state": {"method": "r²SCAN", "program": "our DFT code", "energy_above_hull_meV_per_atom": 0, "magnetic_order": "none"}, "run_times": {"this_property": ["Our DFT code, r²SCAN single point with Bader charges (6 atoms, 784 k-points): 15 s on 4 vCPUs (AMD EPYC)."]}}